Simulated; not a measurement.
{"material": "amorphous As₃₉Ge₁₉S₄₂", "family": "infrared chalcogenide glasses", "design": {"base": "S", "second": "As", "second_percent": 39, "third": "Ge", "third_percent": 19, "fourth": null, "fourth_percent": 0}, "nominal_atomic_percent": {"As": 39.0, "Ge": 19.0, "S": 42.0}, "method": "One cell of this glass, which learned potentials quenched from the melt and DFT then relaxed. One cell's values scatter about the glass's. The melts were cooled under a load, which was chosen to bring six trial glasses near their measured densities. So fast a quench leaves more disorder than a real glass has, and the composition may really crystallise or unmix. VASP then calculated the cells in r²SCAN+rVV10 at one k-point, without spin. A cell counts as relaxed if no force is over 0.15 eV/Å. A learned potential proposes how the ions follow a strain or a field, and directions in which it slides are pinned. That can leave one cell's modulus a fifth too high. The moduli are Voigt's averages, an upper bound. Neighbours are counted within 0.4 Å of the sum of their covalent radii but not across four-membered rings, and their means are over the atoms. The mean bond length averages each kind of bond's median. The formation energy is from the elements' crystals and molecules, whose runs had their own cutoff and k-meshes, with no correction. The electrons' responses are plain r²SCAN's. The spectrum is of independent electrons on a finer mesh, with the empty bands raised by HSE06's shift. Tauc's line is fitted where α is 100,000 to 400,000 per cm. The index is at 1550 nm, from that spectrum alone. The index leaves out the defects' absorption, below the Tauc gap or under 0.25 eV in r²SCAN. A nearly gapless cell's index can be a fifth from the others'.", "check_against_measurements": {"summary": "Against measurements on chalcogenide films and glasses, this method's mean error, and its root-mean-square error in a change, were: density 3% low and 4% (32 cases, and 1 with no value); Young's modulus 14% low and 20% (32 cases); index 7% high and 11% (18 cases); dielectric constant κ 4% high and 24% (8 cases, and 2 with no value); Tauc gap 22% low and 29% (27 cases). Over amorphous materials of all sorts, they were 1% high and 2% for 50 bond lengths, and 1% high and 13% for 53 coordination numbers. Between like materials the Tauc gap did no better than predicting no change. There were too few cases to judge dielectric constant κ. No formation energy or thermal conductivity was compared.", "properties": {"density": {"bar": "met", "least_change_taken_as_resolved": "10%"}, "Young's modulus": {"bar": "missed, with an error in a change of 20%, against a bar of 13% and 44% for predicting no change", "least_change_taken_as_resolved": "22%"}, "refractive index": {"bar": "missed, with an error in a change of 11%, against a bar of 3.5% and 22% for predicting no change", "least_change_taken_as_resolved": "13%"}, "mean bond length": {"bar": "missed, with an error in a change of 2.7% among films, against a bar of 2% and 22% for predicting no change", "least_change_taken_as_resolved": "4%"}, "mean coordination number": {"bar": "missed, with an error in a change of 13% (15% among films), against a bar of 10% and 69% for predicting no change", "least_change_taken_as_resolved": "17%"}}, "failed": {"Tauc gap, between like materials": "an error in a change of 29%, against a bar of 9% and 24% for predicting no change"}}, "atoms_in_the_cell": {"As": 40, "Ge": 19, "S": 43}, "density_g_per_cm3": 3.662, "youngs_modulus_gpa": 27.282, "mean_coordination": 2.765, "mean_bond_length_angstrom": 2.346, "formation_energy_ev_per_atom": -0.103, "bulk_modulus_gpa": 18.558, "shear_modulus_gpa": 10.869, "failures": [], "structure_from_the_learned_potential": {"cubic_cell_side_angstrom": 13.764, "positions_angstrom": {"As": [[1.809, 1.974, 12.199], [1.138, 1.796, 8.488], [12.355, 12.314, 8.717], [1.499, 3.824, 13.704], [0.432, 3.193, 5.104], [5.257, 13.683, 12.856], [4.349, 1.208, 7.806], [4.018, 2.312, 11.036], [5.278, 9.698, 6.561], [12.543, 4.494, 11.273], [3.855, 4.264, 9.495], [11.957, 1.033, 11.457], [6.339, 2.073, 8.821], [9.095, 5.075, 9.033], [6.695, 9.794, 4.489], [7.167, 12.18, 13.578], [10.735, 2.025, 7.244], [9.442, 0.806, 4.274], [5.889, 7.492, 4.029], [4.098, 7.612, 5.846], [4.533, 7.606, 1.954], [7.596, 2.658, 2.126], [2.798, 2.914, 4.109], [1.678, 11.269, 10.065], [9.781, 4.855, 4.418], [6.841, 13.698, 9.868], [9.914, 2.819, 2.939], [0.204, 11.37, 13.431], [10.827, 2.96, 10.477], [11.635, 0.63, 5.376], [12.742, 3.821, 13.656], [8.865, 0.281, 13.424], [0.713, 8.987, 9.991], [5.258, 5.543, 0.682], [8.385, 1.605, 6.439], [2.956, 0.537, 9.691], [2.903, 3.188, 7.446], [10.408, 9.232, 2.915], [10.029, 13.128, 11.413], [11.445, 11.724, 0.219]], "Ge": [[12.285, 9.921, 9.38], [8.957, 3.568, 11.949], [4.095, 9.854, 13.153], [9.634, 9.366, 7.282], [3.151, 13.208, 1.46], [12.351, 10.707, 3.275], [7.819, 3.79, 5.467], [6.106, 7.822, 11.28], [0.739, 3.274, 10.443], [1.731, 6.303, 4.17], [9.428, 8.498, 10.596], [13.37, 7.798, 1.703], [7.677, 4.962, 1.241], [0.452, 9.115, 12.44], [5.665, 11.651, 3.336], [11.582, 12.136, 6.341], [7.478, 6.478, 7.889], [1.434, 2.571, 2.059], [5.051, 12.888, 6.641]], "S": [[9.055, 0.336, 9.609], [12.954, 7.48, 13.303], [11.183, 9.612, 11.323], [1.124, 6.24, 2.041], [0.195, 12.383, 11.381], [12.045, 1.655, 13.631], [8.473, 7.732, 6.279], [8.421, 6.24, 2.843], [13.246, 11.065, 5.245], [3.441, 12.131, 13.096], [0.36, 9.846, 2.179], [2.415, 8.467, 13.428], [4.964, 9.794, 11.118], [3.601, 11.226, 6.362], [7.537, 1.886, 12.514], [6.328, 3.229, 3.893], [9.575, 11.162, 5.962], [13.231, 3.042, 3.06], [2.233, 8.366, 4.808], [1.894, 5.169, 10.067], [8.516, 9.9, 9.123], [3.559, 5.008, 3.98], [1.176, 0.281, 1.863], [8.038, 8.244, 12.296], [10.292, 9.818, 0.735], [7.29, 12.519, 2.013], [4.702, 0.973, 1.035], [6.314, 4.997, 6.686], [11.626, 7.333, 2.95], [0.759, 11.995, 8.125], [7.537, 4.659, 10.595], [11.808, 12.617, 2.23], [10.421, 6.599, 9.988], [6.384, 12.118, 8.257], [9.459, 4.958, 13.597], [11.238, 3.941, 6.313], [5.821, 7.445, 9.07], [4.962, 6.169, 12.319], [5.946, 13.46, 4.71], [5.671, 9.259, 0.856], [11.71, 8.664, 7.611], [3.477, 11.527, 2.824], [0.364, 5.392, 5.63]]}}, "structure_relaxed_by_dft": {"cubic_cell_side_angstrom": 13.768, "positions_angstrom": {"As": [[1.784, 1.964, 12.251], [1.175, 1.748, 8.543], [12.322, 12.31, 8.729], [1.58, 3.863, 13.731], [0.485, 3.201, 5.14], [5.344, 13.685, 12.864], [4.384, 1.212, 7.828], [3.998, 2.293, 11.115], [5.39, 9.634, 6.517], [12.553, 4.518, 11.356], [3.896, 4.251, 9.535], [11.987, 1.089, 11.487], [6.342, 2.098, 8.855], [8.961, 5.012, 9.068], [6.773, 9.676, 4.382], [7.243, 12.117, 13.602], [10.611, 1.973, 7.173], [9.372, 0.786, 4.152], [5.985, 7.363, 3.895], [4.195, 7.549, 5.838], [4.5, 7.623, 1.912], [7.691, 3.066, 2.037], [2.812, 2.899, 4.155], [1.663, 11.277, 10.049], [9.75, 4.733, 4.607], [6.882, 13.73, 9.886], [9.966, 2.912, 2.959], [0.195, 11.345, 13.452], [10.828, 3.004, 10.53], [11.58, 0.63, 5.292], [12.792, 3.842, 13.737], [8.938, 0.228, 13.438], [0.689, 8.98, 10.006], [5.242, 5.585, 0.602], [8.334, 1.456, 6.336], [2.998, 0.514, 9.739], [2.909, 3.188, 7.501], [10.412, 9.195, 2.944], [10.116, 13.113, 11.384], [11.457, 11.69, 0.246]], "Ge": [[12.266, 9.911, 9.404], [8.954, 3.569, 12.026], [4.094, 9.882, 13.144], [9.576, 9.331, 7.31], [3.223, 13.199, 1.439], [12.359, 10.685, 3.294], [7.702, 3.695, 5.509], [6.047, 7.843, 11.261], [0.743, 3.278, 10.485], [1.772, 6.319, 4.177], [9.394, 8.419, 10.6], [13.394, 7.797, 1.742], [7.736, 5.421, 1.196], [0.435, 9.102, 12.454], [5.724, 11.599, 3.339], [11.542, 12.148, 6.336], [7.374, 6.427, 7.91], [1.486, 2.578, 2.07], [5.055, 12.847, 6.677]], "S": [[9.107, 0.365, 9.617], [12.94, 7.466, 13.343], [11.127, 9.582, 11.339], [1.166, 6.24, 2.041], [0.124, 12.341, 11.36], [12.055, 1.678, 13.685], [8.429, 7.659, 6.304], [8.281, 7.24, 2.224], [13.21, 11.015, 5.302], [3.463, 12.182, 13.067], [0.392, 9.858, 2.187], [2.402, 8.488, 13.444], [4.946, 9.843, 11.093], [3.665, 11.124, 6.36], [7.59, 1.8, 12.516], [6.315, 3.222, 3.81], [9.522, 11.148, 6.004], [13.274, 2.971, 3.087], [2.331, 8.376, 4.808], [1.928, 5.16, 10.093], [8.448, 9.84, 9.161], [3.59, 4.987, 4.016], [1.252, 0.285, 1.862], [8.003, 8.143, 12.297], [10.302, 9.777, 0.759], [7.307, 12.568, 2.024], [4.791, 0.954, 1.06], [6.198, 4.956, 6.693], [11.68, 7.313, 3.032], [0.719, 11.995, 8.105], [7.471, 4.658, 10.715], [11.803, 12.601, 2.254], [10.377, 6.54, 9.911], [6.394, 12.114, 8.305], [9.544, 5.001, 13.6], [11.069, 4.039, 6.296], [5.711, 7.425, 9.059], [4.833, 6.227, 12.272], [5.975, 13.404, 4.735], [5.692, 9.222, 0.788], [11.661, 8.639, 7.65], [3.536, 11.49, 2.787], [0.373, 5.39, 5.62]]}}, "run_times": ["melt and quench on a learned NEP in LAMMPS, and an anneal on PET-MAD-S 1.6, 6 runs (98 to 102 atoms): 1,149 to 1,308 s each on 4 vCPUs (AMD EPYC).", "r²SCAN+rVV10 relaxation in VASP, 6 runs (98 to 102 atoms): 512 to 1,078 s each on 16 vCPUs (AMD EPYC, Intel Xeon).", "r²SCAN response to a field in VASP, 4 runs (98 to 102 atoms): 1,284 to 3,740 s each on 16 vCPUs (AMD EPYC, Intel Xeon).", "r²SCAN+rVV10 force constants in VASP, 4 runs (98 to 102 atoms): 509 to 898 s each on 16 vCPUs (AMD EPYC, Intel Xeon).", "r²SCAN+rVV10 elastic constants in VASP, 6 runs (98 to 102 atoms): 648 to 1,303 s each on 16 vCPUs (AMD EPYC, Intel Xeon).", "HSE06 levels in VASP, 4 runs (98 to 102 atoms): 134 to 223 s each on 16 vCPUs (AMD EPYC).", "r²SCAN optical spectrum in VASP, 4 runs (98 to 102 atoms): 368 to 629 s each on 16 vCPUs (AMD EPYC, Intel Xeon)."]}